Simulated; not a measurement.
{"formula": "PuAs", "space_group": "Fm-3m", "property": "optical response and colour of a metal", "method": {"name": "r²SCAN+rVV10", "program": "dft", "known_error": "In our tests on 21 metals, its reflectance near 633 nm missed the measured one by 4 percentage points in the median, but by 19 to 28 in copper, TiN and AuAl₂, and in an earlier test by 38 in VN."}, "notes": ["The spectrum is that of independent particles, without local fields or spin–orbit coupling. The free electrons' damping isn't calculated, but taken as 0.1 eV. The transitions between bands are smeared by 0.1 eV, and their lifetimes, which would smooth peaks and dips, are left out.", "A reflectance is a flat surface's at normal incidence, and the colour is that of its mirror reflection in daylight. They and ε are means over polarisations. The film is free-standing and has that mean ε, and the sunlight is AM1.5G. The sphere is far smaller than the wavelength, and a value for a range is a mean over photon energy. The dip is the lowest clear local minimum from 390 to 750 nm, and its place is only rough.", "These are the figures of the magnetic order that is given, and can change much with that order. The plasma energy and colour can be far off if the moments are false. Correlation, which makes the electrons of a narrow f band heavier, is left out, so the real plasma energies are probably lower. Its magnetic order, with its orbitals, has less symmetry than the structure, and so adds to any difference between polarisations. Domains, or warmth, would average that part out. r²SCAN+rVV10 misplaces the f levels of Pu, so the transitions from or to them are unreliable.", "The lowest plasmon is taken as the first energy at which ε₁ rises through zero with an ε₂ under 2, or under 5 if that zero is sharp. The strongest peak of energy loss can lie far higher. Over 8 eV ε₁ often grazes zero, so the plasmon can be many eV wide, and another zero could have counted. Its energy hasn't been tested against measurement.", "The remaining notes are on the crystal's structure and ground state.", "A partly filled 5f shell has several states in r²SCAN, and a calculation can end in one that is up to 0.1 eV per atom above the lowest, with another gap and another ranking of the magnetic orders. In our tests, r²SCAN's volumes for metals with moments on plutonium ran from 6% too small to 10% too large.", "The ground state's moments on plutonium are the spins alone, without the orbital moments that spin–orbit coupling brings. The real moments on plutonium, and their order, may be quite different, and in many such metals they vanish.", "DFT can miss strong correlation in the 5f bands of plutonium, so the real states at the Fermi level may be quite different.", "r²SCAN+rVV10 can give a metal moments that are too large, or that the real one lacks, and can choose the wrong order."], "caution": "The crystal's structure or ground state is in some doubt; see the notes after the results.", "structure": {"cell": {"a": 5.924}, "sites": [["Pu", "4a", 0, 0, 0], ["As", "4b", 0.5, 0.5, 0.5]], "relaxed_in": "r²SCAN+rVV10", "starting_structure": "a calculated one from the Materials Project"}, "values": {"unscreened_plasma_energy_of_free_electrons_eV": 1.7, "lowest_plasmon_eV": 12.22, "interband_onset_eV": null, "reflectance_percent": {"450 nm": 35, "550 nm": 36, "633 nm": 34, "650 nm": 33}, "permittivity_at_633_nm": {"ε1": 7.7, "ε2": 8.7}, "dip_in_reflectance": {"wavelength_nm": 400, "reflectance_percent": 29}, "interband_ε2": {"0.5 eV": 25, "0.75 eV": 21, "1 eV": 14, "1.25 eV": 11, "1.5 eV": 11, "2 eV": 8.8, "3 eV": 7.0, "5 eV": 7.9}, "colour_CIELAB": {"L*": 66, "a*": -2, "b*": 1, "C*": 3}, "sunlight_absorbed_by_an_opaque_piece_percent": 62, "daylight_through_a_10_nm_film_percent": 40, "width_of_hyperbolic_range_eV": null, "absorption_of_a_small_sphere_in_water_um2_per_um3": {"400 to 700 nm": 14, "700 to 1350 nm": 7.3}, "mean_interband_ε2_from_800_to_2500_nm": 16}, "ground_state": {"method": "r²SCAN+rVV10", "program": "dft", "energy_above_hull_meV_per_atom": 0, "magnetic_order": "antiferromagnetic"}, "notes_on_the_results": {"notes": ["The mean ε₁ first rises through zero at 0.27 eV, but with an ε₂ of 46 that is too damped to count as a plasmon. The lowest zero that is sharp, or has little loss, is the plasmon at 12.22 eV.", "Up to 8 eV, the mean ε₂ of the transitions between bands has a local peak of 11 at 4.3 eV. It is already over 1 at 0.3 eV, the lowest energy that is looked at, so no onset is given. A clear window, in which it stays under 1 just above the plasmon, is looked for only where the plasmon lies under 5 eV.", "At 633 nm, depending on the polarisation, the reflectance runs from 32 to 37%, a contrast of 5 points.", "Between 0.5 and 5 eV, a small sphere of it in water absorbs with its most prominent peak at 2.92 eV, where its cross-section for each volume is 20 μm² per μm³ and ε is 3.4 + 8.3i for the polarisation that absorbs most. By 5 eV that cross-section has risen further, to 39. The sphere's plasmon needs ε₁ near −3.5 and a small ε₂.", "From 6.64 eV to 6.92 eV, ε₁ is negative for one polarisation and positive for another. But to count as hyperbolic it has to be larger in size than ε₂ in both, and no such range is 0.05 eV wide. Within that stretch it comes nearest at 6.81 eV, where ε is −0.37 + 8.5i nearly perpendicular to the bc plane and 0.39 + 8.7i along c.", "The order of its spins splits polarisations that the structure makes alike, so its contrast between polarisations and any hyperbolic range may owe something to that order, and aren't given as values.", "The remaining notes are on the crystal's structure and ground state.", "In its magnetic order, a distortion strains the crystal by up to 0.2%, which is averaged out in the structure that is given."]}, "run_times": {"this_property": ["r²SCAN+rVV10 single point with independent-particle optics (8 atoms, 1,024 k-points, 106 empty bands, spin-polarised): 28 min on 16 vCPUs (AMD EPYC)."]}}